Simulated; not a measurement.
{"formula": "Ca3B2N4", "space_group": "Cmce", "property": "band gap", "method": {"name": "HSE06, without phonons or spin–orbit coupling, but for the values that name the coupling", "program": "dft", "known_error": "In our tests on 150 semiconductors to which it gave 1 to 4 eV, HSE06 missed the measured gap by 0.3 eV on average, and was up to about 1 eV too narrow in ionic ones."}, "notes": ["Coordinates of k are in the reciprocal axes of the conventional cell."], "values": {"band_gap_eV": 3.65, "gap_type": "indirect", "valence_top_at": "zone-boundary point k = (1, 0, 0)", "conduction_bottom_at": "Γ", "least_direct_gap_eV": 4.02, "least_direct_gap_at": "Γ", "band_gap_with_spin_orbit_eV": 3.65}, "structure": {"cell": {"a": 10.195, "b": 7.307, "c": 20.92}, "sites": [["Ca", "4a", 0, 0, 0], ["Ca", "8f", 0, 0.034, 0.2456], ["Ca", "8f", 0, 0.2371, 0.8792], ["Ca", "16g", 0.2461, 0.0232, 0.3773], ["B", "8c", 0.25, 0.25, 0], ["B", "8e", 0.25, 0.2855, 0.25], ["B", "8f", 0, 0.2285, 0.63], ["N", "8f", 0, 0.0503, 0.6432], ["N", "8f", 0, 0.09, 0.1214], ["N", "16g", 0.1584, 0.2146, 0.7956], ["N", "16g", 0.1787, 0.2086, 0.9485]], "relaxed_in": "r²SCAN", "starting_structure": "a calculated one from the Materials Project"}, "ground_state": {"method": "r²SCAN", "program": "dft", "energy_above_hull_meV_per_atom": 0, "band_gap_eV": 2.98, "magnetic_order": "none"}, "notes_on_the_results": {"notes": ["Spin–orbit coupling doesn't change the gap in r²SCAN on this structure, and so is taken not to change HSE06's."]}, "run_times": {"this_property": ["HSE06 single point with band energies (54 atoms, 16 k-points, bands at 3 k-points): 35 s on 32 vCPUs (AMD EPYC).", "r²SCAN+SOC single point with band energies (54 atoms, 16 k-points, with a search for the band edges over many further k-points): 61 s on 16 vCPUs (Intel Xeon).", "Together these used 35 vCPU-minutes.", "Of these, the runs added for a study of the band edges with spin–orbit coupling (methods run: r²SCAN+SOC) used 16 vCPU-minutes.", "A calculation may also rest on runs that weren't added for it."]}}